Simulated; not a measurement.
{"material": "Cu₃Au(111) on ZnTiO₃(10−14) (ilmenite structure)", "family": "metal films on oxides and halides", "design": {"metal": "Cu3Au(111)", "substrate": "ZnTiO3(10-14)"}, "interface": "Cu₃Au(111) on ZnTiO₃(10−14) (ilmenite structure)", "metal_structure": "L1₂", "model": "A clean film on a clean face, at 0 K. It is strained to a common cell with at least six of its atoms to a layer, and never to a smaller one or a multiple of that, even where the two lattices match, so it usually meets the face at many different sites. The work of adhesion is the work to part them, or twice the metal's surface energy if that is less. The contact angle follows from it by the Young–Dupré equation.", "method": "r²SCAN+rVV10 with PAW at 450 eV, in the DFT code. The learned potential PET-MAD searched for the face's reconstruction and the film's placing, and DFT relaxed the lowest that it found, with the ceramic's lower half held and the film's outer layers rigid. There is no dipole correction. Each material's crystal and surface energy, and an insulator's band edges, were calculated once beforehand, and aren't among this design's timed runs.", "check_against_measurements": {"summary": "The work of adhesion was compared with published wetting, mostly read at second hand (Harding 1970, Ogino 1973, Li 1992, Gladkikh 2015, and others). Nearly all is of liquid drops, whose works were divided by 0.78, the median ratio of the liquids' measured tensions to the calculated surface energies. On 46 pairs, changes were 0.73 J/m² off, against 0.84 for predicting none, but changes of substrate alone were no better than predicting none, and Fe, Co and Ni on silica came out about 1 J/m² too low. So the least change is supported only for a change of metal. A single contact angle, fitted to all pairs, does better, at 0.60. Pairs that reacted in the laboratory were left out, though some are allowed here, such as Ti on MgO. The angle was not scored, and the height and the barrier are unchecked. Three pairs that were found later, on Y₂O₃ and BaTiO₃, were missed by 0.4 to 0.6 J/m², and leave those figures nearly as they are. Only 16 of the listed crystals were compared, so the rest are unchecked, as are films of Sb, Bi and compounds.", "properties": {"work of adhesion": {"bar": "missed, with an error in a change of 0.73 J/m² where at most 0.45 was allowed, and 73% of signs right where 80% were needed", "least_change_taken_as_resolved": "0.8 J/m²"}}, "failed": {"a work of adhesion's change between two substrates": "an error in a change of 0.68 J/m², against a bar of 0.45 and 0.60 for predicting no change"}}, "known_limit": "The work to part is the strained film's, while the metal's surface energy is the unstrained one. The contact angle, the cap on the work of adhesion and any interface energy therefore mix the two, and may be biased where the strain changes the film's area by over 5%, as it does in this cell. The size of that bias wasn't calculated.", "warnings": ["To fit the cell, the film is strained by over 7% in one direction, far more than a thick film would hold. The work to part is that strained film's, while the metal's surface energy, which sets the contact angle and caps the work of adhesion, is the unstrained one.", "There is no Hubbard U, and no spin unless the metal is a magnet, so electrons that pass to the oxide's cations are poorly described.", "The film is perfectly ordered, and none of its elements is let gather at a face. Its contact angle is only formal."], "work_of_adhesion_J_per_m2": 0.96, "work_to_part_J_per_m2": 0.96, "work_to_part_before_sides_relax_J_per_m2": 1.59, "work_to_part_by_PET_MAD_J_per_m2": 0.52, "given_back_as_sides_relax_J_per_m2": {"film": 0.17, "ceramic": 0.46}, "contact_angle_degrees": 114, "metal_surface_energy_J_per_m2": 1.63, "ceramic_surface_energy_mean_of_both_faces_J_per_m2": 1.14, "first_layer_above_highest_ceramic_atom_angstrom": 1.59, "first_layer_to_nearest_ceramic_atom": {"Au–O": {"least_angstrom": 2.53, "mean_angstrom": 3.01, "film_atoms": 5, "film_atoms_near_the_least": 2, "near_means_within_angstrom": 0.35}, "Au–Ti": {"least_angstrom": 3.03, "mean_angstrom": 3.5, "film_atoms": 5, "film_atoms_near_the_least": 2, "near_means_within_angstrom": 0.35}, "Au–Zn": {"least_angstrom": 2.69, "mean_angstrom": 3.3, "film_atoms": 5, "film_atoms_near_the_least": 2, "near_means_within_angstrom": 0.35}, "Cu–O": {"least_angstrom": 1.95, "mean_angstrom": 2.47, "film_atoms": 15, "film_atoms_near_the_least": 8, "near_means_within_angstrom": 0.35}, "Cu–Ti": {"least_angstrom": 3.11, "mean_angstrom": 3.48, "film_atoms": 15, "film_atoms_near_the_least": 11, "near_means_within_angstrom": 0.35}, "Cu–Zn": {"least_angstrom": 2.54, "mean_angstrom": 3.28, "film_atoms": 15, "film_atoms_near_the_least": 4, "near_means_within_angstrom": 0.35}}, "in_the_top_angstrom_of_a_cell_of_the_bare_face": "3 O and 1 Ti", "area_angstrom2": 112.9, "film_principal_strains": [0.0298, -0.0829], "angle_as_laid_between_film_shortest_in_plane_bond_and_face_shortest_repeat_degrees": 0.0, "k_mesh": [5, 1, 1], "electron_barrier_with_HSE06_edges_eV": 1.48, "ceramic_HSE06_gap_on_its_mesh_eV": 4.86, "barrier_range_over_the_middle_atoms_eV": 0.32, "barrier_definition": "The bulk's HSE06 conduction edge, lined up on the electrostatic potential at the slab's middle atoms, less the slab's r²SCAN+rVV10 Fermi level. The range is the span of those atoms' line-ups. That span is between single sites of a thin, relaxed slab, and isn't the mean's error. In 173 test designs the innermost atoms alone moved the mean by at most about 0.25 eV.", "bulk_HSE06_and_r2SCAN_edges_seconds_on_16_CPUs": 42, "crystals": ["ZnTiO₃ is indexed in R-3, with a = 5.060 Å, c = 13.821 Å, as DFT relaxed it. It started from the Materials Project's entry mp-14142, which PET-MAD relaxed first.", "Cu₃Au is indexed in Pm-3m, with a = 3.716 Å, as DFT relaxed it. It started from the Crystallography Open Database's entry 9013496, which PET-MAD relaxed first."], "structure_relaxed_by_PET_MAD": {"cell_angstrom": [[-2.845, 4.184, 0.0], [-18.457, -12.552, 0.0], [0.0, 0.0, 29.835]], "elements": ["O", "O", "O", "O", "O", "O", "O", "O", "O", "Ti", "Ti", "Ti", "Zn", "Zn", "Zn", "Zn", "Zn", "Zn", "Ti", "Ti", "Ti", "O", "O", "O", "O", "O", "O", "O", "O", "O", "O", "O", "O", "O", "O", "O", "O", "O", "O", "Ti", "Ti", "Ti", "Zn", "Zn", "Zn", "Zn", "Zn", "Zn", "Ti", "Ti", "Ti", "O", "O", "O", "O", "O", "O", "O", "O", "O", "O", "O", "O", "O", "O", "O", "O", "O", "O", "Ti", "Ti", "Ti", "Zn", "Zn", "Zn", "Zn", "Zn", "Zn", "Ti", "Ti", "Ti", "O", "O", "O", "O", "O", "O", "O", "O", "O", "O", "O", "O", "O", "O", "O", "O", "O", "O", "Ti", "Ti", "Ti", "Zn", "Zn", "Zn", "Zn", "Zn", "Zn", "Ti", "Ti", "Ti", "O", "O", "O", "O", "O", "O", "O", "O", "O", "Cu", "Cu", "Cu", "Cu", "Cu", "Cu", "Cu", "Cu", "Cu", "Cu", "Cu", "Cu", "Cu", "Cu", "Cu", "Au", "Au", "Au", "Au", "Au", "Cu", "Cu", "Cu", "Cu", "Cu", "Cu", "Cu", "Cu", "Cu", "Cu", "Cu", "Cu", "Cu", "Cu", "Cu", "Au", "Au", "Au", "Au", "Au", "Cu", "Cu", "Cu", "Cu", "Cu", "Cu", "Cu", "Cu", "Cu", "Cu", "Cu", "Cu", "Cu", "Cu", "Cu", "Au", "Au", "Au", "Au", "Au", "Cu", "Cu", "Cu", "Cu", "Cu", "Cu", "Cu", "Cu", "Cu", "Cu", "Cu", "Cu", "Cu", "Cu", "Cu", "Au", "Au", "Au", "Au", "Au"], "positions_angstrom": [[-6.802, -0.407, 5.5], [-12.955, -4.591, 5.5], [-19.107, -8.775, 5.5], [-3.359, 2.969, 6.198], [-9.512, -1.215, 6.198], [-15.664, -5.399, 6.198], [-4.356, -2.062, 6.19], [-10.509, -6.246, 6.19], [-16.661, -10.43, 6.19], [-8.301, 0.17, 6.454], [-14.453, -4.013, 6.454], [-20.605, -8.197, 6.454], [-5.315, 2.352, 6.655], [-11.468, -1.832, 6.655], [-17.62, -6.016, 6.655], [-2.583, 1.361, 7.048], [-8.736, -2.823, 7.048], [-14.888, -7.007, 7.048], [-5.7, -1.007, 6.8], [-11.852, -5.19, 6.8], [-18.004, -9.374, 6.8], [-6.77, -2.7, 7.012], [-12.923, -6.884, 7.012], [-19.075, -11.068, 7.012], [-4.623, 0.599, 7.207], [-10.775, -3.585, 7.207], [-16.928, -7.768, 7.207], [-7.396, -0.216, 7.992], [-13.548, -4.4, 7.992], [-19.701, -8.584, 7.992], [-2.479, -0.523, 8.17], [-8.632, -4.707, 8.17], [-14.784, -8.891, 8.17], [-5.168, -1.37, 8.869], [-11.32, -5.554, 8.869], [-17.472, -9.738, 8.869], [-3.055, 1.973, 8.982], [-9.208, -2.211, 8.982], [-15.36, -6.394, 8.982], [-4.18, 0.177, 9.166], [-10.333, -4.007, 9.166], [-16.485, -8.191, 9.166], [-7.226, -1.888, 9.307], [-13.379, -6.072, 9.307], [-19.531, -10.256, 9.307], [-7.356, 1.056, 9.562], [-13.509, -3.128, 9.562], [-19.661, -7.312, 9.562], [-4.332, 3.15, 9.673], [-10.484, -1.034, 9.673], [-16.637, -5.218, 9.673], [-5.409, 1.385, 9.889], [-11.561, -2.799, 9.889], [-17.713, -6.983, 9.889], [-0.46, 0.512, 9.955], [-6.612, -3.672, 9.955], [-12.764, -7.856, 9.955], [-3.132, -0.254, 10.688], [-9.285, -4.438, 10.688], [-15.437, -8.621, 10.688], [-7.27, -0.662, 10.925], [-13.4, -4.85, 10.923], [-19.545, -9.042, 10.982], [-3.752, 2.737, 11.65], [-9.924, -1.451, 11.62], [-16.058, -5.636, 11.639], [-5.012, -2.316, 11.704], [-11.129, -6.519, 11.683], [-17.281, -10.705, 11.717], [-6.066, -4.075, 11.923], [-12.198, -8.28, 11.921], [-18.339, -12.466, 11.975], [-3.056, -2.008, 11.951], [-9.158, -6.216, 11.917], [-15.323, -10.422, 11.975], [-3.092, 0.97, 12.25], [-9.237, -3.2, 12.253], [-15.42, -7.427, 12.263], [-6.295, -1.172, 12.422], [-12.371, -5.337, 12.387], [-18.536, -9.553, 12.469], [-1.148, 1.269, 12.684], [-7.327, -2.912, 12.648], [-13.465, -7.096, 12.64], [-5.28, 0.416, 12.675], [-11.359, -3.79, 12.7], [-17.496, -7.984, 12.755], [-7.943, -0.382, 13.454], [-14.014, -4.568, 13.453], [-20.195, -8.757, 13.548], [-3.067, -0.714, 13.538], [-9.13, -5.017, 13.551], [-15.249, -9.198, 13.608], [-5.813, -1.527, 14.426], [-11.847, -5.76, 14.381], [-17.94, -9.967, 14.428], [-3.687, 1.831, 14.491], [-9.712, -2.461, 14.416], [-15.824, -6.648, 14.464], [-4.787, 0.106, 14.586], [-10.762, -4.189, 14.605], [-16.914, -8.396, 14.671], [-1.728, 2.088, 14.832], [-7.814, -2.071, 14.927], [-13.886, -6.392, 14.629], [-5.149, -3.302, 15.034], [-11.13, -7.49, 15.014], [-17.391, -11.726, 15.218], [-2.166, -1.149, 15.061], [-8.159, -5.412, 15.034], [-14.277, -9.617, 15.093], [-6.069, 1.213, 15.301], [-12.015, -3.075, 15.433], [-18.129, -7.247, 15.468], [-1.094, 0.301, 15.458], [-7.088, -3.941, 15.412], [-13.184, -8.11, 15.362], [-3.739, -0.405, 16.012], [-9.669, -4.699, 16.008], [-15.811, -8.904, 16.119], [-3.258, 2.458, 17.918], [-16.666, -9.749, 17.752], [-11.092, -1.944, 18.115], [-5.725, -1.914, 18.002], [-13.698, -5.959, 17.823], [-4.395, 0.24, 17.766], [-20.606, -7.754, 17.756], [-12.496, -3.835, 17.372], [-6.944, -3.962, 17.51], [-14.848, -8.095, 17.832], [-1.79, 0.406, 17.688], [-18.154, -7.599, 17.601], [-9.701, -3.961, 17.807], [-7.137, 0.265, 17.584], [-12.306, -8.104, 17.215], [-2.966, -1.853, 17.986], [-19.254, -9.852, 17.443], [-11.158, -5.999, 17.882], [-8.371, -1.846, 17.619], [-16.266, -6.01, 17.95], [-3.099, -0.039, 19.953], [-19.096, -8.354, 19.871], [-11.15, -4.097, 19.832], [-8.522, 0.017, 19.764], [-13.635, -8.407, 19.974], [-4.377, -2.135, 20.112], [-1.822, 2.057, 19.954], [-12.381, -6.242, 20.107], [-9.67, -2.147, 20.06], [-17.945, -6.207, 19.908], [-4.515, 2.016, 20.102], [-17.7, -10.434, 19.902], [-9.771, -6.234, 20.113], [-7.152, -2.116, 20.049], [-15.0, -6.315, 20.117], [-5.828, -0.063, 19.94], [-0.436, -0.039, 20.007], [-13.83, -4.166, 19.749], [-8.307, -4.267, 19.948], [-16.478, -8.282, 19.94], [-5.9, 1.453, 22.19], [-18.958, -11.098, 22.19], [-11.006, -6.914, 22.19], [-8.453, -2.73, 22.19], [-16.405, -6.914, 22.19], [-1.778, -0.638, 22.19], [-17.682, -9.006, 22.19], [-9.73, -4.822, 22.19], [-7.176, -0.638, 22.19], [-15.128, -4.822, 22.19], [-4.477, -0.638, 22.19], [-20.381, -9.006, 22.19], [-12.429, -4.822, 22.19], [-9.876, -0.638, 22.19], [-14.982, -9.006, 22.19], [-3.2, 1.454, 22.19], [-19.104, -6.914, 22.19], [-11.152, -2.73, 22.19], [-5.754, -2.73, 22.19], [-13.706, -6.914, 22.19], [-3.249, 2.848, 24.335], [-16.308, -9.704, 24.335], [-11.201, -1.336, 24.335], [-5.802, -1.336, 24.335], [-13.754, -5.52, 24.335], [-4.526, 0.756, 24.335], [-20.429, -7.612, 24.335], [-12.478, -3.428, 24.335], [-7.079, -3.428, 24.335], [-15.031, -7.612, 24.335], [-1.826, 0.756, 24.335], [-17.73, -7.612, 24.335], [-9.778, -3.428, 24.335], [-7.225, 0.756, 24.335], [-12.332, -7.612, 24.335], [-3.103, -1.336, 24.335], [-19.007, -9.704, 24.335], [-11.055, -5.52, 24.335], [-8.502, -1.336, 24.335], [-16.454, -5.52, 24.335]]}, "structure_relaxed_by_DFT": {"cell_angstrom": [[-2.845, 4.184, 0.0], [-18.457, -12.552, 0.0], [0.0, 0.0, 29.835]], "elements": ["O", "O", "O", "O", "O", "O", "O", "O", "O", "Ti", "Ti", "Ti", "Zn", "Zn", "Zn", "Zn", "Zn", "Zn", "Ti", "Ti", "Ti", "O", "O", "O", "O", "O", "O", "O", "O", "O", "O", "O", "O", "O", "O", "O", "O", "O", "O", "Ti", "Ti", "Ti", "Zn", "Zn", "Zn", "Zn", "Zn", "Zn", "Ti", "Ti", "Ti", "O", "O", "O", "O", "O", "O", "O", "O", "O", "O", "O", "O", "O", "O", "O", "O", "O", "O", "Ti", "Ti", "Ti", "Zn", "Zn", "Zn", "Zn", "Zn", "Zn", "Ti", "Ti", "Ti", "O", "O", "O", "O", "O", "O", "O", "O", "O", "O", "O", "O", "O", "O", "O", "O", "O", "O", "Ti", "Ti", "Ti", "Zn", "Zn", "Zn", "Zn", "Zn", "Zn", "Ti", "Ti", "Ti", "O", "O", "O", "O", "O", "O", "O", "O", "O", "Cu", "Cu", "Cu", "Cu", "Cu", "Cu", "Cu", "Cu", "Cu", "Cu", "Cu", "Cu", "Cu", "Cu", "Cu", "Au", "Au", "Au", "Au", "Au", "Cu", "Cu", "Cu", "Cu", "Cu", "Cu", "Cu", "Cu", "Cu", "Cu", "Cu", "Cu", "Cu", "Cu", "Cu", "Au", "Au", "Au", "Au", "Au", "Cu", "Cu", "Cu", "Cu", "Cu", "Cu", "Cu", "Cu", "Cu", "Cu", "Cu", "Cu", "Cu", "Cu", "Cu", "Au", "Au", "Au", "Au", "Au", "Cu", "Cu", "Cu", "Cu", "Cu", "Cu", "Cu", "Cu", "Cu", "Cu", "Cu", "Cu", "Cu", "Cu", "Cu", "Au", "Au", "Au", "Au", "Au"], "positions_angstrom": [[-6.802, -0.407, 5.5], [-12.955, -4.591, 5.5], [-19.107, -8.775, 5.5], [-3.359, 2.969, 6.198], [-9.512, -1.215, 6.198], [-15.664, -5.399, 6.198], [-4.356, -2.062, 6.19], [-10.509, -6.246, 6.19], [-16.661, -10.43, 6.19], [-8.301, 0.17, 6.454], [-14.453, -4.013, 6.454], [-20.605, -8.197, 6.454], [-5.315, 2.352, 6.655], [-11.468, -1.832, 6.655], [-17.62, -6.016, 6.655], [-2.583, 1.361, 7.048], [-8.736, -2.823, 7.048], [-14.888, -7.007, 7.048], [-5.7, -1.007, 6.8], [-11.852, -5.19, 6.8], [-18.004, -9.374, 6.8], [-6.77, -2.7, 7.012], [-12.923, -6.884, 7.012], [-19.075, -11.068, 7.012], [-4.623, 0.599, 7.207], [-10.775, -3.585, 7.207], [-16.928, -7.768, 7.207], [-7.396, -0.216, 7.992], [-13.548, -4.4, 7.992], [-19.701, -8.584, 7.992], [-2.479, -0.523, 8.17], [-8.632, -4.707, 8.17], [-14.784, -8.891, 8.17], [-5.168, -1.37, 8.869], [-11.32, -5.554, 8.869], [-17.472, -9.738, 8.869], [-3.055, 1.973, 8.982], [-9.208, -2.211, 8.982], [-15.36, -6.394, 8.982], [-4.18, 0.177, 9.166], [-10.333, -4.007, 9.166], [-16.485, -8.191, 9.166], [-7.226, -1.888, 9.307], [-13.379, -6.072, 9.307], [-19.531, -10.256, 9.307], [-7.356, 1.056, 9.562], [-13.509, -3.128, 9.562], [-19.661, -7.312, 9.562], [-4.332, 3.15, 9.673], [-10.484, -1.034, 9.673], [-16.637, -5.218, 9.673], [-5.409, 1.385, 9.889], [-11.561, -2.799, 9.889], [-17.713, -6.983, 9.889], [-0.46, 0.512, 9.955], [-6.612, -3.672, 9.955], [-12.764, -7.856, 9.955], [-3.132, -0.254, 10.688], [-9.285, -4.438, 10.688], [-15.437, -8.621, 10.688], [-7.264, -0.664, 10.906], [-13.398, -4.848, 10.908], [-19.534, -9.044, 10.96], [-3.753, 2.728, 11.62], [-9.926, -1.457, 11.594], [-16.058, -5.641, 11.615], [-5.008, -2.33, 11.669], [-11.129, -6.526, 11.654], [-17.276, -10.717, 11.69], [-6.055, -4.084, 11.921], [-12.196, -8.286, 11.927], [-18.325, -12.48, 11.97], [-3.055, -2.02, 11.947], [-9.163, -6.225, 11.923], [-15.329, -10.438, 11.993], [-3.082, 0.98, 12.283], [-9.234, -3.194, 12.274], [-15.424, -7.428, 12.289], [-6.292, -1.192, 12.414], [-12.368, -5.348, 12.381], [-18.542, -9.581, 12.472], [-1.13, 1.257, 12.65], [-7.316, -2.917, 12.61], [-13.456, -7.096, 12.622], [-5.283, 0.401, 12.654], [-11.361, -3.797, 12.674], [-17.497, -7.998, 12.744], [-7.933, -0.388, 13.43], [-14.009, -4.564, 13.435], [-20.184, -8.779, 13.512], [-3.066, -0.73, 13.496], [-9.132, -5.014, 13.516], [-15.243, -9.201, 13.586], [-5.797, -1.539, 14.394], [-11.839, -5.762, 14.355], [-17.915, -9.982, 14.401], [-3.671, 1.809, 14.413], [-9.697, -2.465, 14.353], [-15.81, -6.656, 14.407], [-4.784, 0.093, 14.562], [-10.752, -4.189, 14.586], [-16.915, -8.411, 14.658], [-1.759, 2.111, 14.975], [-7.813, -2.064, 14.995], [-13.877, -6.387, 14.656], [-5.148, -3.32, 15.036], [-11.119, -7.489, 15.018], [-17.422, -11.768, 15.207], [-2.156, -1.164, 15.009], [-8.139, -5.414, 14.993], [-14.26, -9.629, 15.069], [-6.052, 1.207, 15.277], [-11.996, -3.078, 15.414], [-18.105, -7.253, 15.467], [-1.086, 0.268, 15.408], [-7.095, -3.938, 15.357], [-13.178, -8.124, 15.325], [-3.717, -0.411, 15.97], [-9.654, -4.696, 15.969], [-15.792, -8.891, 16.098], [-3.273, 2.485, 17.866], [-16.683, -9.752, 17.692], [-11.123, -1.919, 18.055], [-5.745, -1.895, 17.935], [-13.678, -5.98, 17.78], [-4.401, 0.273, 17.707], [-20.622, -7.736, 17.74], [-12.483, -3.86, 17.369], [-6.984, -3.945, 17.473], [-14.824, -8.113, 17.764], [-1.812, 0.432, 17.667], [-18.156, -7.588, 17.578], [-9.741, -3.933, 17.759], [-7.16, 0.284, 17.563], [-12.286, -8.129, 17.181], [-2.99, -1.827, 17.938], [-19.263, -9.83, 17.418], [-11.132, -6.021, 17.846], [-8.399, -1.823, 17.605], [-16.249, -6.025, 17.915], [-3.109, -0.04, 19.922], [-19.122, -8.352, 19.842], [-11.154, -4.106, 19.79], [-8.543, 0.021, 19.76], [-13.65, -8.429, 19.932], [-4.402, -2.129, 20.041], [-1.835, 2.062, 19.919], [-12.383, -6.258, 20.038], [-9.691, -2.144, 19.989], [-17.969, -6.208, 19.848], [-4.522, 2.015, 20.034], [-17.728, -10.422, 19.864], [-9.774, -6.236, 20.06], [-7.172, -2.105, 20.001], [-14.99, -6.337, 20.055], [-5.842, -0.057, 19.871], [-0.453, -0.036, 19.958], [-13.832, -4.178, 19.742], [-8.32, -4.26, 19.894], [-16.494, -8.276, 19.851], [-5.897, 1.452, 22.12], [-18.956, -11.1, 22.12], [-11.004, -6.916, 22.12], [-8.451, -2.732, 22.12], [-16.403, -6.916, 22.12], [-1.776, -0.64, 22.12], [-17.679, -9.008, 22.12], [-9.727, -4.824, 22.12], [-7.174, -0.64, 22.12], [-15.126, -4.824, 22.12], [-4.475, -0.64, 22.12], [-20.379, -9.008, 22.12], [-12.427, -4.824, 22.12], [-9.873, -0.64, 22.12], [-14.98, -9.008, 22.12], [-3.198, 1.452, 22.12], [-19.102, -6.916, 22.12], [-11.15, -2.732, 22.12], [-5.752, -2.732, 22.12], [-13.703, -6.916, 22.12], [-3.247, 2.847, 24.266], [-16.305, -9.705, 24.266], [-11.199, -1.337, 24.266], [-5.8, -1.337, 24.266], [-13.752, -5.521, 24.266], [-4.524, 0.755, 24.266], [-20.427, -7.613, 24.266], [-12.475, -3.429, 24.266], [-7.077, -3.429, 24.266], [-15.029, -7.613, 24.266], [-1.824, 0.755, 24.266], [-17.728, -7.613, 24.266], [-9.776, -3.429, 24.266], [-7.223, 0.755, 24.266], [-12.329, -7.613, 24.266], [-3.101, -1.337, 24.266], [-19.005, -9.705, 24.266], [-11.053, -5.521, 24.266], [-8.499, -1.337, 24.266], [-16.451, -5.521, 24.266]]}, "run_times": ["search of a film's placings with PET-MAD (200 atoms): 294 s on 16 vCPUs (AMD EPYC).", "r²SCAN+rVV10 relaxation of a slab, 5 runs (80 to 200 atoms): 104 to 1,164 s each on 16 vCPUs (AMD EPYC, Intel Xeon).", "r²SCAN+rVV10 levels of a slab (200 atoms): 215 s on 16 vCPUs (Intel Xeon)."]}